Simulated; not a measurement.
{"formula": "Y3Mg3PtCuGa", "space_group": "P-6", "property": "plasma frequency and Fermi velocity", "method": {"name": "r²SCAN", "program": "The DFT code and BoltzTraP2 26.3.1", "known_error": "In our tests on 28 metals, its plasma frequencies missed the measured ones by 13% in the median and were mostly too high, most of all in the magnets Fe and FeSn, at 1.7 and 2.6 times the measured."}, "notes": ["BoltzTraP2 interpolated the bands from 312 irreducible k-points. The sums over the Fermi surface are at 300 K, without spin–orbit coupling. The plasma frequency is Drude's, unscreened. All electrons are taken to have one mean free path λ, which isn't calculated. Correlations that make electrons heavier are left out."], "values": {"plasma_frequency_eV": 3.56, "rms_fermi_velocity_1e5_m_per_s": 3.46, "resistivity_times_mean_free_path_1e-16_ohm_m2": 15.6, "lowest_plasma_frequency_eV": 2.72, "highest_plasma_frequency_eV": 4.83, "resistivity_times_mean_free_path_along_best_axis_1e-16_ohm_m2": 8.84, "resistivity_times_mean_free_path_along_worst_axis_1e-16_ohm_m2": 25.3}, "structure": {"cell": {"a": 7.561, "c": 3.957}, "sites": [["Y", "3j", 0.319, 0.0729, 0], ["Mg", "3k", 0.0898, 0.6634, 0.5], ["Pt", "1b", 0, 0, 0.5], ["Cu", "1c", "1/3", "2/3", 0], ["Ga", "1f", "2/3", "1/3", 0.5]], "relaxed_in": "r²SCAN", "starting_structure": "a calculated one from the Open Quantum Materials Database"}, "ground_state": {"method": "r²SCAN", "program": "dft", "energy_above_hull_meV_per_atom": 15, "magnetic_order": "none"}, "notes_on_the_results": {"notes": ["The plasma frequency is 2.72 eV in the ab plane and 4.83 along c, with a root mean square of 3.56. On their own k-mesh, these sums have 0.88 states per eV and atom at the Fermi level.", "The resistivity times λ is 25.3 × 10⁻¹⁶ Ω m² in the ab plane and 8.84 along c, with a harmonic mean of 15.6."]}, "run_times": {"this_property": ["r²SCAN single point with band energies (9 atoms, 270 k-points, bands at 56 k-points): 15 s on 4 vCPUs (AMD EPYC).", "r²SCAN single point with band energies, 4 runs (9 atoms, 270 k-points): from 10 s (bands at 312 k-points) to 18 s (bands at 320 k-points) on 16 vCPUs (AMD EPYC), summing to 51 s.", "BoltzTraP2, band interpolation and Boltzmann transport, 3 runs (9 atoms, 6 bands): from 4 s (56 irreducible k-points) to 5 s (312 irreducible k-points) on 4 vCPUs (AMD EPYC), summing to 14 s.", "Together these used 16 vCPU-minutes."]}}